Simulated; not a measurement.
{"material": "TiAl(101) on LiYF₄(112) (scheelite structure)", "family": "metal films on oxides and halides", "design": {"metal": "TiAl(101)", "substrate": "LiYF4(112)"}, "interface": "TiAl(101) on LiYF₄(112) (scheelite structure)", "metal_structure": "L1₀", "model": "A clean film on a clean face, at 0 K. It is strained to a common cell with at least six of its atoms to a layer, and never to a smaller one or a multiple of that, even where the two lattices match, so it usually meets the face at many different sites. The work of adhesion is the work to part them, or twice the metal's surface energy if that is less. The contact angle follows from it by the Young–Dupré equation.", "method": "r²SCAN+rVV10 with PAW at 450 eV, in the DFT code. The learned potential PET-MAD searched for the face's reconstruction and the film's placing, and DFT relaxed the lowest that it found, with the ceramic's lower half held and the film's outer layers rigid. There is no dipole correction. Each material's crystal and surface energy, and an insulator's band edges, were calculated once beforehand, and aren't among this design's timed runs.", "check_against_measurements": {"summary": "The work of adhesion was compared with published wetting, mostly read at second hand (Harding 1970, Ogino 1973, Li 1992, Gladkikh 2015, and others). Nearly all is of liquid drops, whose works were divided by 0.78, the median ratio of the liquids' measured tensions to the calculated surface energies. On 46 pairs, changes were 0.73 J/m² off, against 0.84 for predicting none, but changes of substrate alone were no better than predicting none, and Fe, Co and Ni on silica came out about 1 J/m² too low. So the least change is supported only for a change of metal. A single contact angle, fitted to all pairs, does better, at 0.60. Pairs that reacted in the laboratory were left out, though some are allowed here, such as Ti on MgO. The angle was not scored, and the height and the barrier are unchecked. Three pairs that were found later, on Y₂O₃ and BaTiO₃, were missed by 0.4 to 0.6 J/m², and leave those figures nearly as they are. Only 16 of the listed crystals were compared, so the rest are unchecked, as are films of Sb, Bi and compounds.", "properties": {"work of adhesion": {"bar": "missed, with an error in a change of 0.73 J/m² where at most 0.45 was allowed, and 73% of signs right where 80% were needed", "least_change_taken_as_resolved": "0.8 J/m²"}}, "failed": {"a work of adhesion's change between two substrates": "an error in a change of 0.68 J/m², against a bar of 0.45 and 0.60 for predicting no change"}}, "warnings": ["The film is perfectly ordered, and none of its elements is let gather at a face. Its contact angle is only formal."], "work_of_adhesion_J_per_m2": 0.74, "work_to_part_J_per_m2": 0.74, "work_to_part_before_sides_relax_J_per_m2": 1.26, "work_to_part_by_PET_MAD_J_per_m2": 0.65, "given_back_as_sides_relax_J_per_m2": {"film": 0.16, "ceramic": 0.36}, "contact_angle_degrees": 130, "metal_surface_energy_J_per_m2": 2.05, "ceramic_surface_energy_mean_of_both_faces_J_per_m2": 0.75, "first_layer_above_highest_ceramic_atom_angstrom": 1.84, "first_layer_to_nearest_ceramic_atom": {"Al–F": {"least_angstrom": 3.01, "mean_angstrom": 3.19, "film_atoms": 7, "film_atoms_near_the_least": 6, "near_means_within_angstrom": 0.35}, "Al–Li": {"least_angstrom": 3.35, "mean_angstrom": 3.68, "film_atoms": 7, "film_atoms_near_the_least": 4, "near_means_within_angstrom": 0.35}, "Al–Y": {"least_angstrom": 3.53, "mean_angstrom": 4.21, "film_atoms": 7, "film_atoms_near_the_least": 2, "near_means_within_angstrom": 0.35}, "Ti–F": {"least_angstrom": 1.99, "mean_angstrom": 2.34, "film_atoms": 7, "film_atoms_near_the_least": 5, "near_means_within_angstrom": 0.35}, "Ti–Li": {"least_angstrom": 3.41, "mean_angstrom": 4.02, "film_atoms": 7, "film_atoms_near_the_least": 3, "near_means_within_angstrom": 0.35}, "Ti–Y": {"least_angstrom": 3.39, "mean_angstrom": 3.62, "film_atoms": 7, "film_atoms_near_the_least": 6, "near_means_within_angstrom": 0.35}}, "in_the_top_angstrom_of_a_cell_of_the_bare_face": "4 F", "area_angstrom2": 93.8, "film_principal_strains": [-0.0014, -0.0301], "angle_as_laid_between_film_shortest_in_plane_bond_and_face_shortest_repeat_degrees": 48.3, "k_mesh": [4, 2, 1], "electron_barrier_with_HSE06_edges_eV": 3.47, "ceramic_HSE06_gap_on_its_mesh_eV": 10.41, "barrier_range_over_the_middle_atoms_eV": 0.64, "barrier_definition": "The bulk's HSE06 conduction edge, lined up on the electrostatic potential at the slab's middle atoms, less the slab's r²SCAN+rVV10 Fermi level. The range is the span of those atoms' line-ups. That span is between single sites of a thin, relaxed slab, and isn't the mean's error. In 173 test designs the innermost atoms alone moved the mean by at most about 0.25 eV.", "bulk_HSE06_and_r2SCAN_edges_seconds_on_16_CPUs": 134, "crystals": ["LiYF₄ is indexed in I41/a, with a = 5.135 Å, c = 10.692 Å, as DFT relaxed it. It started from the Crystallography Open Database's entry 2001129, which PET-MAD relaxed first.", "TiAl is indexed in P4/mmm, with a = 2.806 Å, c = 4.057 Å, as DFT relaxed it. It started from the Materials Project's entry mp-1953, which PET-MAD relaxed first."], "structure_relaxed_by_PET_MAD": {"cell_angstrom": [[-7.261, 0.0, 0.0], [0.0, -12.925, 0.0], [0.0, 0.0, 28.514]], "elements": ["F", "F", "F", "F", "F", "F", "F", "F", "Li", "Li", "Li", "Li", "Y", "Y", "Y", "Y", "F", "F", "F", "F", "F", "F", "F", "F", "F", "F", "F", "F", "F", "F", "F", "F", "Li", "Li", "Li", "Li", "Y", "Y", "Y", "Y", "F", "F", "F", "F", "F", "F", "F", "F", "F", "F", "F", "F", "F", "F", "F", "F", "Li", "Li", "Li", "Li", "Y", "Y", "Y", "Y", "F", "F", "F", "F", "F", "F", "F", "F", "Ti", "Ti", "Ti", "Ti", "Ti", "Ti", "Ti", "Al", "Al", "Al", "Al", "Al", "Al", "Al", "Ti", "Ti", "Ti", "Ti", "Ti", "Ti", "Ti", "Al", "Al", "Al", "Al", "Al", "Al", "Al", "Ti", "Ti", "Ti", "Ti", "Ti", "Ti", "Ti", "Al", "Al", "Al", "Al", "Al", "Al", "Al", "Ti", "Ti", "Ti", "Ti", "Ti", "Ti", "Ti", "Al", "Al", "Al", "Al", "Al", "Al", "Al"], "positions_angstrom": [[-1.198, -5.653, 5.5], [-1.198, -12.116, 5.5], [-5.635, -5.433, 5.938], [-5.635, -11.895, 5.938], [-3.721, -1.295, 5.834], [-3.721, -7.757, 5.834], [-7.106, -1.952, 6.214], [-7.106, -8.415, 6.214], [-5.363, -0.77, 6.499], [-5.363, -7.232, 6.499], [-3.734, -4.193, 6.659], [-3.734, -10.655, 6.659], [-1.832, -0.933, 6.69], [-1.832, -7.395, 6.69], [-7.234, -4.217, 6.705], [-7.234, -10.68, 6.705], [-2.033, -3.234, 6.669], [-2.033, -9.696, 6.669], [-5.236, -3.502, 7.533], [-5.236, -9.964, 7.533], [-3.098, -5.683, 7.56], [-3.098, -12.146, 7.56], [-0.351, -6.054, 7.892], [-0.351, -12.516, 7.892], [-5.026, -1.01, 8.483], [-5.026, -7.472, 8.483], [-2.23, -1.293, 8.842], [-2.23, -7.755, 8.842], [-0.229, -3.393, 8.804], [-0.229, -9.855, 8.804], [-3.422, -3.844, 9.544], [-3.422, -10.306, 9.544], [-1.815, -2.888, 9.684], [-1.815, -9.35, 9.684], [0.0, -6.119, 9.683], [0.0, -12.582, 9.683], [-5.446, -2.888, 9.684], [-5.446, -9.35, 9.684], [-3.631, -6.119, 9.683], [-3.631, -12.582, 9.683], [-5.648, -5.145, 9.911], [-5.663, -11.608, 9.871], [-1.638, -5.649, 10.623], [-1.564, -12.106, 10.502], [-6.795, -1.265, 10.606], [-6.863, -7.731, 10.553], [-4.051, -1.498, 10.902], [-4.099, -7.982, 10.912], [-1.185, -3.116, 11.589], [-1.464, -9.527, 11.538], [-5.798, -3.243, 11.993], [-5.944, -9.767, 11.926], [-3.904, -5.656, 12.03], [-3.776, -11.794, 11.787], [-7.006, -5.825, 12.685], [-6.928, -12.306, 12.563], [-5.305, -4.762, 12.921], [-5.308, -11.38, 12.72], [-3.549, -1.701, 12.695], [-3.855, -7.548, 12.696], [-1.844, -4.889, 12.758], [-1.722, -11.466, 12.614], [-7.091, -1.631, 12.786], [-7.305, -8.103, 12.68], [-1.894, -0.774, 12.789], [-2.036, -7.191, 12.861], [-5.006, -0.852, 13.641], [-5.419, -7.85, 13.807], [-3.348, -3.418, 13.205], [-3.264, -11.312, 14.13], [-0.668, -3.31, 14.167], [-0.745, -9.886, 13.894], [0.275, -2.484, 16.102], [-1.718, -4.279, 16.134], [-3.759, -6.1, 16.183], [-0.686, -9.785, 15.962], [-5.829, -7.953, 15.892], [-2.858, -11.68, 16.036], [-5.017, -13.618, 15.694], [-4.355, -3.398, 15.975], [-6.346, -5.229, 16.1], [-1.169, -7.003, 15.915], [-5.419, -10.732, 16.128], [-3.265, -8.853, 16.154], [-0.282, -12.654, 15.939], [-2.377, -1.478, 16.132], [-4.767, -4.914, 18.421], [0.411, -6.766, 18.361], [-1.668, -8.588, 18.385], [-5.859, -12.322, 18.32], [-3.76, -10.456, 18.409], [-0.677, -1.222, 18.382], [-2.702, -3.096, 18.408], [-5.303, -2.141, 18.312], [-0.108, -3.99, 18.391], [-2.17, -5.843, 18.392], [-6.352, -9.524, 18.344], [-4.284, -7.689, 18.377], [-1.168, -11.371, 18.33], [-3.289, -13.224, 18.351], [-5.803, -3.675, 20.706], [-0.616, -5.522, 20.706], [-2.691, -7.368, 20.706], [0.421, -11.061, 20.706], [-4.765, -9.214, 20.706], [-1.653, -12.907, 20.706], [-3.728, -1.829, 20.706], [-6.321, -0.906, 20.706], [-1.135, -2.752, 20.706], [-3.209, -4.598, 20.706], [-0.097, -8.291, 20.706], [-5.284, -6.445, 20.706], [-2.172, -10.138, 20.706], [-4.247, -11.984, 20.706], [0.452, -2.48, 23.014], [-1.623, -4.327, 23.014], [-3.698, -6.173, 23.014], [-0.586, -9.866, 23.014], [-5.772, -8.019, 23.014], [-2.66, -11.712, 23.014], [-4.735, -13.558, 23.014], [-4.216, -3.404, 23.014], [-6.291, -5.25, 23.014], [-1.104, -7.096, 23.014], [-5.254, -10.789, 23.014], [-3.179, -8.943, 23.014], [-0.067, -12.635, 23.014], [-2.142, -1.557, 23.014]]}, "structure_relaxed_by_DFT": {"cell_angstrom": [[-7.261, 0.0, 0.0], [0.0, -12.925, 0.0], [0.0, 0.0, 28.514]], "elements": ["F", "F", "F", "F", "F", "F", "F", "F", "Li", "Li", "Li", "Li", "Y", "Y", "Y", "Y", "F", "F", "F", "F", "F", "F", "F", "F", "F", "F", "F", "F", "F", "F", "F", "F", "Li", "Li", "Li", "Li", "Y", "Y", "Y", "Y", "F", "F", "F", "F", "F", "F", "F", "F", "F", "F", "F", "F", "F", "F", "F", "F", "Li", "Li", "Li", "Li", "Y", "Y", "Y", "Y", "F", "F", "F", "F", "F", "F", "F", "F", "Ti", "Ti", "Ti", "Ti", "Ti", "Ti", "Ti", "Al", "Al", "Al", "Al", "Al", "Al", "Al", "Ti", "Ti", "Ti", "Ti", "Ti", "Ti", "Ti", "Al", "Al", "Al", "Al", "Al", "Al", "Al", "Ti", "Ti", "Ti", "Ti", "Ti", "Ti", "Ti", "Al", "Al", "Al", "Al", "Al", "Al", "Al", "Ti", "Ti", "Ti", "Ti", "Ti", "Ti", "Ti", "Al", "Al", "Al", "Al", "Al", "Al", "Al"], "positions_angstrom": [[-1.198, -5.653, 5.5], [-1.198, -12.116, 5.5], [-5.635, -5.433, 5.938], [-5.635, -11.895, 5.938], [-3.721, -1.295, 5.834], [-3.721, -7.757, 5.834], [-7.106, -1.952, 6.214], [-7.106, -8.415, 6.214], [-5.363, -0.77, 6.499], [-5.363, -7.232, 6.499], [-3.734, -4.193, 6.659], [-3.734, -10.655, 6.659], [-1.832, -0.933, 6.69], [-1.832, -7.395, 6.69], [-7.234, -4.217, 6.705], [-7.234, -10.68, 6.705], [-2.033, -3.234, 6.669], [-2.033, -9.696, 6.669], [-5.236, -3.502, 7.533], [-5.236, -9.964, 7.533], [-3.098, -5.683, 7.56], [-3.098, -12.146, 7.56], [-0.351, -6.054, 7.892], [-0.351, -12.516, 7.892], [-5.026, -1.01, 8.483], [-5.026, -7.472, 8.483], [-2.23, -1.293, 8.842], [-2.23, -7.755, 8.842], [-0.229, -3.393, 8.804], [-0.229, -9.855, 8.804], [-3.422, -3.844, 9.544], [-3.422, -10.306, 9.544], [-1.815, -2.888, 9.684], [-1.815, -9.35, 9.684], [0.0, -6.119, 9.683], [0.0, -12.582, 9.683], [-5.446, -2.888, 9.684], [-5.446, -9.35, 9.684], [-3.631, -6.119, 9.683], [-3.631, -12.582, 9.683], [-5.646, -5.142, 9.833], [-5.66, -11.606, 9.789], [-1.636, -5.62, 10.552], [-1.574, -12.087, 10.436], [-6.792, -1.259, 10.555], [-6.857, -7.732, 10.526], [-4.045, -1.494, 10.873], [-4.088, -7.994, 10.878], [-1.176, -3.108, 11.545], [-1.445, -9.531, 11.478], [-5.831, -3.236, 11.925], [-5.941, -9.774, 11.889], [-3.906, -5.686, 11.957], [-3.789, -11.779, 11.742], [-7.019, -5.802, 12.621], [-6.933, -12.293, 12.474], [-5.182, -4.658, 12.91], [-5.285, -11.376, 12.804], [-3.544, -1.682, 12.686], [-3.852, -7.55, 12.685], [-1.842, -4.88, 12.73], [-1.712, -11.456, 12.56], [-7.095, -1.62, 12.765], [-7.306, -8.091, 12.678], [-1.887, -0.76, 12.697], [-2.03, -7.182, 12.757], [-5.014, -0.794, 13.555], [-5.402, -7.804, 13.724], [-3.43, -3.447, 12.994], [-3.251, -11.285, 14.066], [-0.741, -3.269, 14.139], [-0.818, -9.864, 13.837], [0.308, -2.484, 16.045], [-1.666, -4.322, 16.102], [-3.686, -6.108, 16.131], [-0.658, -9.815, 15.91], [-5.783, -7.971, 15.822], [-2.88, -11.708, 15.972], [-4.999, -13.622, 15.61], [-4.306, -3.418, 15.912], [-6.298, -5.229, 16.059], [-1.109, -7.031, 15.873], [-5.413, -10.74, 16.086], [-3.25, -8.851, 16.116], [-0.284, -12.66, 15.914], [-2.386, -1.492, 16.123], [-4.739, -4.926, 18.378], [0.429, -6.768, 18.316], [-1.656, -8.59, 18.334], [-5.848, -12.328, 18.278], [-3.75, -10.459, 18.365], [-0.653, -1.241, 18.337], [-2.677, -3.117, 18.387], [-5.27, -2.156, 18.246], [-0.076, -4.007, 18.327], [-2.146, -5.856, 18.346], [-6.338, -9.543, 18.278], [-4.259, -7.7, 18.31], [-1.16, -11.387, 18.258], [-3.264, -13.233, 18.309], [-5.786, -3.685, 20.641], [-0.6, -5.532, 20.641], [-2.674, -7.378, 20.641], [0.438, -11.071, 20.641], [-4.749, -9.224, 20.641], [-1.637, -12.917, 20.641], [-3.712, -1.839, 20.641], [-6.305, -0.916, 20.641], [-1.118, -2.762, 20.641], [-3.193, -4.609, 20.641], [-0.081, -8.301, 20.641], [-5.267, -6.455, 20.641], [-2.155, -10.148, 20.641], [-4.23, -11.994, 20.641], [0.468, -2.49, 22.949], [-1.607, -4.337, 22.949], [-3.681, -6.183, 22.949], [-0.569, -9.876, 22.949], [-5.756, -8.03, 22.949], [-2.644, -11.722, 22.949], [-4.719, -13.569, 22.949], [-4.2, -3.414, 22.949], [-6.274, -5.26, 22.949], [-1.088, -7.106, 22.949], [-5.237, -10.799, 22.949], [-3.162, -8.953, 22.949], [-0.05, -12.645, 22.949], [-2.125, -1.567, 22.949]]}, "notes_on_the_results": {"warnings": ["The ceramic's top, from which the height is taken, is at its highest F, and 0.27 Å above the bare face's. Of the atoms in its outer 1 Å, 3 of 8 F have risen by 0.19 to 0.64 Å, 1 of 1 Li has risen by 0.20 Å and 3 of 8 F have sunk by 0.40 to 0.46 Å. The rest have kept their heights within 0.1 Å."]}, "run_times": ["search of a film's placings with PET-MAD (128 atoms): 137 s on 16 vCPUs (AMD EPYC).", "r²SCAN+rVV10 relaxation of a slab, 5 runs (56 to 128 atoms): 50 to 245 s each on 16 vCPUs (AMD EPYC, Intel Xeon).", "r²SCAN+rVV10 levels of a slab (128 atoms): 70 s on 16 vCPUs (AMD EPYC)."]}